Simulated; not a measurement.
{"formula": "SrZrO3", "space_group": "P4/mbm", "property": "spin–orbit splittings at the band edges", "method": {"name": "r²SCAN with spin–orbit coupling", "program": "dft", "known_error": "In our tests on 11 semiconductors with no atom heavier than tellurium, r²SCAN's split-off energies were typically 5% under the measured ones (in Carrier and Wei, arXiv:cond-mat/0403409), while its gaps are usually too narrow, and its spin splittings have had only one test against measurement (Sakano et al., arXiv:1205.3005)."}, "notes": ["The bands, and so the gap, were made self-consistent with spin–orbit coupling, with no atom moved.", "The crystal has an inversion, which with time reversal keeps every level twofold, so no band's spins are split.", "The remaining notes are on the crystal's structure and ground state.", "The gap in r²SCAN is typically 20 to 30% too narrow, by our tests."], "values": {"r²SCAN_gap_without_the_coupling_eV": 3.84, "r²SCAN_gap_with_the_coupling_eV": 3.81, "valence_top_at": "Z", "conduction_bottom_at": "Γ", "valence_spin_splitting_meV": 0, "valence_spin_splitting_coefficient_α_eV_Å": 0, "conduction_spin_splitting_meV": 0, "conduction_spin_splitting_coefficient_α_eV_Å": 0}, "structure": {"cell": {"a": 5.775, "c": 4.185}, "sites": [["Sr", "2c", 0, 0.5, 0.5], ["Zr", "2a", 0, 0, 0], ["O", "2b", 0, 0, 0.5], ["O", "4g", 0.1941, 0.6941, 0]], "relaxed_in": "r²SCAN", "starting_structure": "a calculated one from the Open Quantum Materials Database"}, "ground_state": {"method": "r²SCAN", "program": "dft", "energy_above_hull_meV_per_atom": 17, "magnetic_order": "none"}, "notes_on_the_results": {"notes": ["Without the coupling, neither edge is a threefold level that lies clear of the other bands, so no split-off energy is given.", "The remaining notes are on the crystal's structure and ground state.", "The crystal's relaxation began in space group Pmc2_1 with 10 atoms in the primitive cell, and ended within 0.03 Å of the higher symmetry of space group P4/mbm.", "The crystal lies 17 meV per atom above another structure of this formula, a measured one (COD 1528398) in space group Pnma."]}, "run_times": {"this_property": ["r²SCAN+SOC single point with band energies (10 atoms, 72 k-points, with a search for the band edges over many further k-points): 12 s on 16 vCPUs (AMD EPYC)."]}}